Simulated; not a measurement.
{"formula": "GeI2", "space_group": "P-3m1", "property": "band gap under pressure", "method": {"name": "r²SCAN+rVV10, from cells of slightly less and more volume with the shape and atoms relaxed, at 0 K", "program": "dft", "known_error": "In our tests of r²SCAN on nine mostly stiff crystals without moments, the gap's dE/d ln V was on average 1.0 eV from the measured one and its dE/dP 7 meV per GPa, though a soft crystal's error per GPa can be many times that."}, "notes": ["Its molecules, chains or layers are only weakly bound to one another, so the modulus, and any slope per GPa, is rough.", "The slopes leave out spin–orbit coupling, which can change them.", "The remaining notes are on the crystal's structure and ground state.", "The gap of a halide in r²SCAN+rVV10 is typically 25 to 35% too narrow, by our tests.", "With spin–orbit coupling a gap in r²SCAN+rVV10 is usually too narrow, so it needn't be nearer the real one than the gap without."], "structure": {"cell": {"a": 4.223, "c": 6.895}, "sites": [["Ge", "1a", 0, 0, 0], ["I", "2d", "1/3", "2/3", 0.2534]], "relaxed_in": "r²SCAN+rVV10", "starting_structure": "a calculated one from the Materials Cloud three-dimensional crystals database, as copied in the data set Massive Atomic Diversity"}, "values": {"gap_slope_with_pressure_meV_per_GPa": -60.1, "gap_slope_with_log_volume_eV": 1.03, "least_direct_gap_slope_with_log_volume_eV": 2.42, "hydrostatic_bulk_modulus_GPa": 17.2}, "ground_state": {"method": "r²SCAN+rVV10", "program": "dft", "energy_above_hull_meV_per_atom": 0, "band_gap_eV": 2.19, "band_gap_with_spin_orbit_eV": 2.05, "magnetic_order": "none"}, "notes_on_the_results": {"notes": ["With 2% less and more volume (steps of 0.02 in ln V), and the shape and atoms relaxed, the pressure changes by +0.37 and −0.31 GPa, which is a bulk modulus of 17.2 GPa. Each 1% of volume changes a by 0.21% and c by 0.58%.", "The r²SCAN+rVV10 gap changes by −22 meV when squeezed and by +19 meV when stretched, so dE/d ln V is 1.03 eV and dE/dP is −60.1 meV per GPa.", "The least direct gap changes by −50 meV when squeezed and by +47 meV when stretched, so its dE/d ln V is 2.42 eV and its dE/dP is −140.9 meV per GPa."]}, "run_times": {"this_property": ["r²SCAN+rVV10 relaxation in a fixed cell, 5 runs (3 atoms, 450 k-points): from 7 s (1 step) to 13 s (3 steps) on 4 vCPUs (AMD EPYC), summing to 50 s.", "r²SCAN+rVV10 single point with band energies, 3 runs (3 atoms): from 6 s (144 k-points, bands at 47 k-points) to 7 s (108 k-points, bands at 48 k-points) on 4 vCPUs (AMD EPYC), summing to 19 s.", "Together these used 4.6 vCPU-minutes."]}}